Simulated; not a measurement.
{"formula": "Pt3Au3Te8", "space_group": "R-3m", "property": "Mössbauer parameters", "of": {"nucleus": "197Au"}, "method": {"name": "r²SCAN+rVV10", "program": "dft", "known_error": "Those of linear gold(I) were 11 to 38% too small, and those of square-planar gold(III) up to 1.9 mm/s off, most of all where the measured one is near zero."}, "notes": ["Spin–orbit coupling is left out, which can move the gradients at and beside Pt, Au and Te. In our tests it moved some heavy elements' by next to nothing, and Bi's in Bi₂Se₃ by over half."], "caution": "Some of these results are doubtful; see the notes after them.", "values": {"sites": {"Au1": {"isomer_shift_mm_per_s": null, "quadrupole_splitting_mm_per_s": -0.8, "Vzz_1e21_V_per_m2": -7.52, "asymmetry": 0, "Vzz_axis": "along c"}, "Au2": {"isomer_shift_mm_per_s": null, "quadrupole_splitting_mm_per_s": -0.13, "Vzz_1e21_V_per_m2": -1.2, "asymmetry": 0, "Vzz_axis": "along c (towards a neighbouring Te)"}}}, "structure": {"cell": {"a": 8.097, "c": 19.759}, "sites": [["Pt", "9d", 0.5, 0, 0.5], ["Au", "3a", 0, 0, 0], ["Au", "6c", 0, 0, 0.3765], ["Te", "6c", 0, 0, 0.2375], ["Te", "18h", 0.1521, 0.8479, 0.0909]], "relaxed_in": "r²SCAN+rVV10", "starting_structure": "a calculated one from the Alexandria database"}, "ground_state": {"method": "r²SCAN+rVV10", "program": "dft", "energy_above_hull_meV_per_atom": 99, "magnetic_order": "none"}, "notes_on_the_results": {"notes": ["The parameters are for atoms at rest. Velocities are for the γ ray of 77.3 keV. The splitting has the sign of eQVzz, for the ground level's tabulated quadrupole moment Q of +547 mb (Stone, IAEA, INDC(NDS)-0833, 2021). A site's number counts its element's sites in the structure's order.", "At Au1 the isomer shift comes out as +1.32 mm/s.", "At Au2 the isomer shift comes out as +1.33 mm/s.", "At Au2, a coarser mesh of k-points changes the quadrupole splitting by 0.01 mm/s.", "By Löwdin's projections in the DFT code, Au1's d orbitals hold 9.57 electrons, and dxy + dx²−y² − (dxz + dyz)/2 − dz² is +0.02, with z along the axis of Vzz; Au2's d orbitals hold 9.73 electrons, and dxy + dx²−y² − (dxz + dyz)/2 − dz² is 0.00, with z along the axis of Vzz. These counts move charge from anions to cations, so they compare only between sites with like neighbours, and to about 0.03 electron. A positive imbalance makes Vzz more positive, but uneven p orbitals, which aren't counted, often outweigh it.", "The isomer shift is against a source in Pt, from the density at the nucleus by a straight line that is fitted to the measured shifts of 12 sites. It misses those by nearly a fifth of their range, so the shift isn't given as a value."]}, "run_times": {"this_property": ["r²SCAN+rVV10 single point with electric field gradients (14 atoms, 8×8×8 k-mesh): 1.8 min on 4 vCPUs (Intel Xeon).", "r²SCAN+rVV10 single point with electric field gradients on a coarser k-mesh as a check (14 atoms, 6×6×6 k-mesh): 86 s on 4 vCPUs (Intel Xeon).", "r²SCAN+rVV10 single point (14 atoms, 6×6×6 k-mesh): 20 s on 16 vCPUs (Intel Xeon).", "Together these used 18 vCPU-minutes."]}}